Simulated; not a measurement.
{"formula": "Cd2ZnSe2S", "space_group": "Cmc2_1", "property": "point defect", "of": {"defect": "Cd on Zn's site"}, "method": {"name": "HSE06 supercell at one k-point, with the atoms held where r²SCAN+rVV10 left them after a search in PBEsol, and corrected for its size", "program": "VASP 6.6.1, with our DFT code for the band gap and the permittivities, and pydefect 0.10.1 for the correction"}, "notes": ["Charges from +2 to −2 were calculated, in a supercell of 48 atoms whose images lie 9.8 Å apart. There, at one mean-value k-point, away from Γ, VASP relaxed 17 defect structures with PBEsol, and then, with r²SCAN+rVV10, the best at each charge that the defect held. A relaxation stops, often at its first step in the second functional, once it is predicted to gain under 4 meV more in the first or 8 meV in the second, and that gain is counted. One that runs out of steps may have up to 50 meV left. The size correction (after Kumagai and Oba) uses a static permittivity of 9.2 to 9.8 by axis.", "VASP then ran HSE06 on one of the defect's structures and on the perfect cell, with the atoms held. Those are the states that were stable in r²SCAN or might become so, and the hybrid hasn't tested any other charge. The valence-band top is the perfect cell's highest level, moved by r²SCAN's step from its k-point to the true top, and the gap of 2.0 eV is HSE06's by our DFT code.", "An electron that might trap itself beside it wasn't sought. Only the nearest neighbours are listed, so longer bonds may be left out.", "The remaining notes are on the crystal's structure and ground state.", "The gap in r²SCAN+rVV10 is typically 20 to 30% too narrow, by our tests."], "values": {"host_band_gap_eV": 2.03, "stable_charges": [0], "transition_levels": []}, "structure": {"cell": {"a": 12.505, "b": 7.166, "c": 6.708}, "sites": [["Cd", "8b", 0.1588, 0.1754, 0], ["Zn", "4a", 0, 0.3515, 0.4833], ["Se", "8b", 0.1557, 0.1793, 0.6059], ["S", "4a", 0, 0.3563, 0.1348]], "relaxed_in": "r²SCAN+rVV10", "starting_structure": "a calculated one from the Alexandria database"}, "ground_state": {"method": "r²SCAN+rVV10", "program": "our DFT code", "energy_above_hull_meV_per_atom": 22, "magnetic_order": "none"}, "notes_on_the_results": {"notes": ["The defect is neutral at every Fermi level, with no level found in the gap. No positive state was found to be stable in the gap. No negative state was found to be stable in the gap.", "Counting from the valence-band top, the study from r²SCAN+rVV10's energies, in the same gap, has no level in the gap.", "At a charge of 0, it has 2 S at 2.50 Å and 2 Se at 2.60 Å, where Zn had 2 S at 2.33 Å and 2 Se at 2.45 Å."], "on_the_method": {"known_error": "This sort of defect wasn't checked systematically, but donors' levels deeper than 0.1 eV were 0.3 eV from measured ones on average, and anion vacancies' 0.5 eV."}}, "run_times": {"this_property": ["Our DFT code, r²SCAN single point, 2 runs (12 atoms): 9 s (36 k-points) and 20 s (128 k-points) on 4 vCPUs (AMD EPYC).", "Our DFT code, r²SCAN single point with band energies, 3 runs (12 atoms, 36 k-points): from 10 s (bands at 4 k-points) to 27 s (bands at 57 k-points) on 4 vCPUs (AMD EPYC), summing to 47 s.", "Our DFT code, HSE06 single point (12 atoms, 36 k-points): 69 s on 16 vCPUs (AMD EPYC).", "Our DFT code, r²SCAN single point with band energies (12 atoms, 64 k-points, bands at 4 k-points): 20 s on 4 vCPUs (AMD EPYC).", "Our DFT code, r²SCAN DFPT Γ-point phonons, permittivity and Born charges with their ground state (12 atoms, 72 k-points, 6×6×6 k-mesh for the density and further k-points of its own for the field's response): 2.7 min on 16 vCPUs (AMD EPYC).", "pydefect, finite-size charge corrections, 14 runs: 2 to 3 s each on 4 vCPUs, summing to 31 s.", "Its runs, timed or not, include those on the perfect crystal, and the semilocal search for the defect's structures."]}}